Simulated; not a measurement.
{"formula": "Al8SiO14", "space_group": "Pmc2_1", "property": "electronic permittivity and Born charges", "method": {"name": "HSE06 perturbation theory, with the ions held, on the structure from r²SCAN", "program": "dft", "known_error": "In our tests of HSE06 on 19 crystals without moments, the electronic permittivity was typically 2% from the measured one, and at worst 35% too low."}, "notes": ["The indices and the reflectance, at normal incidence, hold well below the gap and above the vibrations, and the polarisability is by Clausius and Mossotti's relation. A single permittivity is a mean over directions, and the single index and the reflectance follow from the mean electronic permittivity. The principal indices are listed lowest first, and the birefringence is their spread.", "Tensors have x along a and y in the plane of a and b, and a Born tensor is that of the atom at its site's listed position, with a row for each direction of the field. An element's sites are numbered in the structure's order.", "The structure's stability wasn't tested in HSE06.", "The remaining notes are on the crystal's structure and ground state.", "The gap in r²SCAN is typically 20 to 30% too narrow, by our tests."], "structure": {"cell": {"a": 2.938, "b": 7.688, "c": 22.99}, "sites": [["Al", "2a", 0, -0.003, 0], ["Al", "2a", 0, 0.0632, 0.1306], ["Al", "2a", 0, 0.1047, 0.7964], ["Al", "2a", 0, 0.4414, 0.6987], ["Al", "2a", 0, 0.4845, 0.825], ["Al", "2b", 0.5, 0.2684, 0.5858], ["Al", "2b", 0.5, 0.2302, 0.2442], ["Al", "2b", 0.5, 0.2459, 0.9108], ["Si", "2a", 0, 0.3737, 0.0292], ["O", "2a", 0, 0.1611, 0.8708], ["O", "2a", 0, 0.1587, 0.1964], ["O", "2a", 0, 0.2028, 0.5352], ["O", "2a", 0, 0.1802, 0.0597], ["O", "2a", 0, 0.3202, 0.7657], ["O", "2a", 0, 0.3447, 0.6295], ["O", "2a", 0, 0.3165, 0.2896], ["O", "2a", 0, 0.3426, 0.9605], ["O", "2b", 0.5, 0.0059, 0.2797], ["O", "2b", 0.5, 0.0523, 0.6199], ["O", "2b", 0.5, 0.0488, 0.964], ["O", "2b", 0.5, 0.4492, 0.8653], ["O", "2b", 0.5, 0.4409, 0.2008], ["O", "2b", 0.5, 0.4699, 0.0471]], "relaxed_in": "r²SCAN", "starting_structure": "a calculated one from the Materials Project"}, "values": {"electronic_permittivity": 2.59, "refractive_index": 1.61, "principal_refractive_indices": [1.6, 1.6, 1.629], "birefringence": 0.029, "reflectance_below_the_gap": 0.055, "electronic_polarisability_Å3_per_formula_unit": 21.5, "electronic_permittivity_tensor": [[2.65, 0, 0], [0, 2.56, 0], [0, 0, 2.56]], "born_charges_e": [{"site": "Al1", "mean": 2.59, "tensor": [[2.71, 0, 0], [0, 2.64, -0.27], [0, -0.33, 2.42]]}, {"site": "Al2", "mean": 2.61, "tensor": [[2.71, 0, 0], [0, 2.37, 0.07], [0, 0.15, 2.76]]}, {"site": "Al3", "mean": 2.67, "tensor": [[2.7, 0, 0], [0, 2.78, 0.34], [0, 0.29, 2.53]]}, {"site": "Al4", "mean": 2.59, "tensor": [[2.67, 0, 0], [0, 2.32, 0.13], [0, 0.15, 2.79]]}, {"site": "Al5", "mean": 2.58, "tensor": [[2.69, 0, 0], [0, 2.51, -0.35], [0, -0.42, 2.53]]}, {"site": "Al6", "mean": 2.94, "tensor": [[3.21, 0, 0], [0, 3.22, 0.1], [0, -0.02, 2.39]]}, {"site": "Al7", "mean": 2.96, "tensor": [[3.2, 0, 0], [0, 3.21, 0.01], [0, -0.03, 2.45]]}, {"site": "Al8", "mean": 2.98, "tensor": [[3.17, 0, 0], [0, 2.23, -0.21], [0, -0.32, 3.55]]}, {"site": "Si", "mean": 3.28, "tensor": [[3.7, 0, 0], [0, 3.16, 0.28], [0, 0.12, 2.99]]}, {"site": "O1", "mean": -1.86, "tensor": [[-1.93, 0, 0], [0, -1.33, -0.2], [0, -0.19, -2.31]]}, {"site": "O2", "mean": -1.81, "tensor": [[-1.95, 0, 0], [0, -1.56, -0.36], [0, -0.35, -1.93]]}, {"site": "O3", "mean": -1.81, "tensor": [[-1.95, 0, 0], [0, -1.96, -0.46], [0, -0.33, -1.54]]}, {"site": "O4", "mean": -1.78, "tensor": [[-1.31, 0, 0], [0, -2.12, 0.39], [0, 0.33, -1.92]]}, {"site": "O5", "mean": -1.81, "tensor": [[-1.39, 0, 0], [0, -2.04, 0.29], [0, 0.22, -1.99]]}, {"site": "O6", "mean": -1.84, "tensor": [[-1.94, 0, 0], [0, -1.61, -0.42], [0, -0.36, -1.96]]}, {"site": "O7", "mean": -1.83, "tensor": [[-1.94, 0, 0], [0, -1.97, -0.42], [0, -0.36, -1.56]]}, {"site": "O8", "mean": -1.79, "tensor": [[-1.8, 0, 0], [0, -1.23, -0.3], [0, -0.3, -2.36]]}, {"site": "O9", "mean": -1.81, "tensor": [[-2.01, 0, 0], [0, -2.07, 0.48], [0, 0.52, -1.36]]}, {"site": "O10", "mean": -1.78, "tensor": [[-2.04, 0, 0], [0, -1.9, 0.3], [0, 0.21, -1.39]]}, {"site": "O11", "mean": -1.73, "tensor": [[-1.99, 0, 0], [0, -1.51, 0.4], [0, 0.52, -1.7]]}, {"site": "O12", "mean": -1.75, "tensor": [[-2.0, 0, 0], [0, -1.46, 0.38], [0, 0.56, -1.78]]}, {"site": "O13", "mean": -1.75, "tensor": [[-2.01, 0, 0], [0, -1.83, 0.27], [0, 0.16, -1.42]]}, {"site": "O14", "mean": -1.84, "tensor": [[-2.47, 0, 0], [0, -1.84, -0.46], [0, -0.45, -1.2]]}]}, "ground_state": {"method": "r²SCAN", "program": "dft", "energy_above_hull_meV_per_atom": 104, "magnetic_order": "none"}, "run_times": {"this_property": ["HSE06 single point (46 atoms, 8 k-points): 29 s on 16 vCPUs (AMD EPYC).", "HSE06 DFPT permittivity and Born charges with their ground state (46 atoms, 8 k-points, further k-points of its own for the field's response): 79 s on 32 vCPUs (AMD EPYC).", "Together these used 50 vCPU-minutes."]}}